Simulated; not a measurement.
{"formula": "ZnSn2Br6", "space_group": "C2/c", "property": "electric field gradients and quadrupole couplings", "method": {"name": "r²SCAN+rVV10", "program": "dft", "known_error": "In our tests on 74 crystals, 83 quadrupole couplings of various elements lay typically 10% from the measured ones, and within 25% four times in five, though small ones can be far off."}, "notes": ["The gradients are for atoms at rest. Vzz is the tensor's principal value of largest size. A coupling is the size of eQVzz/h, for the isotope's tabulated quadrupole moment Q (Stone, IAEA, INDC(NDS)-0833, 2021). A site's number counts its element's sites in the structure's order.", "Spin–orbit coupling is left out, which can move the gradients at and beside Sn. In our tests it moved some heavy elements' by next to nothing, and Bi's in Bi₂Se₃ by over half.", "The remaining notes are on the crystal's structure and ground state.", "The gap of a halide in r²SCAN+rVV10 is typically 25 to 35% too narrow, by our tests."], "caution": "Some of these results are doubtful; see the notes after them.", "values": {"sites": {"Zn": {"Vzz_1e21_V_per_m2": -1.41, "asymmetry": 0.54, "isotope": "67Zn", "quadrupole_coupling_size_MHz": 4.15, "highest_NQR_line_MHz": 1.18}, "Sn": {"Vzz_1e21_V_per_m2": -8.8, "asymmetry": 0.15}, "Br1": {"Vzz_1e21_V_per_m2": -25.3, "asymmetry": 0.93, "Vzz_axis": "at 89° to its shortest bond (to Zn)", "isotope": "79Br", "quadrupole_coupling_size_MHz": 189, "highest_NQR_line_MHz": 107}, "Br2": {"Vzz_1e21_V_per_m2": 27.5, "asymmetry": 0.83, "Vzz_axis": "at 22° to its shortest bond (to Zn)", "isotope": "79Br", "quadrupole_coupling_size_MHz": 205, "highest_NQR_line_MHz": 114}, "Br3": {"Vzz_1e21_V_per_m2": 22.5, "asymmetry": 0.19, "Vzz_axis": "towards a neighbouring Sn", "isotope": "79Br", "quadrupole_coupling_size_MHz": 168, "highest_NQR_line_MHz": 84.5}}}, "structure": {"cell": {"a": 12.884, "b": 17.904, "c": 6.058, "beta": 122.34}, "sites": [["Zn", "4e", 0, 0.1789, 0.25], ["Sn", "8f", 0.1374, 0.4012, 0.1232], ["Br", "8f", 0.1108, 0.0947, 0.6221], ["Br", "8f", 0.1284, 0.2455, 0.1392], ["Br", "8f", 0.1584, 0.4193, 0.5906]], "relaxed_in": "r²SCAN+rVV10", "starting_structure": "a calculated one from the Alexandria database"}, "ground_state": {"method": "r²SCAN+rVV10", "program": "dft", "energy_above_hull_meV_per_atom": 52, "magnetic_order": "none"}, "notes_on_the_results": {"notes": ["By Löwdin's projections, Br1's p orbital along the axis of Vzz holds 1.95 electrons, and the two across it 1.75 each on average; Br2's p orbital along the axis of Vzz holds 1.68 electrons, and the two across it 1.90 each on average; Br3's p orbital along the axis of Vzz holds 1.63 electrons, and the two across it 1.86 each on average. These counts move charge from anions to cations, so they compare only between sites with like neighbours, and to about 0.03 electron. In our tests such counts followed large changes of a gradient, but not always those of about 10%.", "Where the asymmetry is near 1, Vzz's sign and axis say little.", "The remaining notes are on the crystal's structure and ground state.", "The crystal's relaxation moved far from the starting structure."]}, "run_times": {"this_property": ["r²SCAN+rVV10 single point with electric field gradients (18 atoms, 72 k-points): 19 s on 16 vCPUs (Intel Xeon).", "r²SCAN+rVV10 single point (18 atoms, 72 k-points): 24 s on 16 vCPUs (Intel Xeon).", "Together these used 11 vCPU-minutes."]}}